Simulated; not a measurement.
{"formula": "NdPd2Si2", "space_group": "I4/mmm", "property": "surface energy and work function", "of": {"face": "(1 0 1)", "terminations": ["Pd, with Si at 0.51 Å beneath it as cut", "Nd, with Pd at 0.97 Å beneath it as cut"]}, "method": {"name": "r²SCAN on a slab", "program": "our DFT code", "known_error": "In our r²SCAN tests, work functions were 0.2 eV too low on average and up to 0.7 (37 faces of 16 crystals), and five elements' mean surface energies within 21% of measurement; compounds' are untested."}, "notes": ["The surface stress is rough: in our test on one face of a metal, it went from 0.8 to 1.9 N/m with the mesh and the thickness.", "The cut breaks 17.6 Nd–Pd (3.26 Å), 17.6 Nd–Si (3.21 Å), 8.8 Pd–Pd (2.99 Å) and 8.8 Pd–Si (2.47 Å) bonds per nm², for the two new faces together.", "The slab's two sides differ, so its energy and stress are their means, and any pair of numbers is in the order of the terminations.", "The slab is bare and stoichiometric. A learned potential (PET-OMat) chose its cut and starting positions, from which r²SCAN relaxed it, with its middle held. A reconstruction may have been missed, and no other thickness was tried.", "The remaining notes are on the crystal's structure and ground state.", "Nd is calculated as trivalent, with its 4f electrons held in the core, so their moment and levels are left out. Its PAW file is pslibrary's, regenerated with an added f projector that was set by agreement with VASP."], "caution": "The crystal's structure or ground state is in some doubt; see the notes after the results.", "structure": {"cell": {"a": 4.223, "c": 9.918}, "sites": [["Nd", "2a", 0, 0, 0], ["Pd", "4d", 0, 0.5, 0.25], ["Si", "4e", 0, 0, 0.38]], "relaxed_in": "r²SCAN", "starting_structure": "a calculated one from the Materials Project", "slab": {"atoms": 20, "thickness_A": 15.5, "surface_cell": {"a": 4.22, "b": 5.79, "gamma": 111.4}}}, "values": {"mean_surface_energy_J_per_m2": 1.6, "work_function_eV": [4.88, 2.22], "mean_tensile_surface_stress_averaged_over_directions_N_per_m": 1.0, "outer_atoms_move_out_from_slab_middle_A": [{"Pd": -0.28}, {"Nd": -0.24}]}, "ground_state": {"method": "r²SCAN", "program": "our DFT code", "energy_above_hull_meV_per_atom": 0, "magnetic_order_without_4f_moments": "none"}, "notes_on_the_results": {"notes": ["Another cut of this face gives 1.58 J/m².", "The remaining notes are on the crystal's structure and ground state.", "Learned potentials relaxed some other structures of this formula and put them higher, and DFT didn't calculate them, so one may still be lower."]}, "run_times": {"this_property": ["The learned potential PET-OMat, first guess at the structure, which DFT may not use (5 atoms): 8 s on 4 vCPUs (Intel Xeon).", "The learned potential PET-OMat, screening and relaxations of candidate slabs, 3 runs (at most 112 atoms): from 22 s (1 face) to 1.9 min (13 faces) on 16 vCPUs (AMD EPYC), summing to 2.8 min.", "Our DFT code, r²SCAN relaxation in a fixed cell, 5 runs (cell with vacuum): from 17 s (15 atoms, 81 k-points, 4 steps) to 57 s (40 atoms, 35 k-points, 5 steps) on 16 vCPUs (AMD EPYC), summing to 3.5 min.", "Our DFT code, r²SCAN single point, 6 runs: from 31 s (10 atoms, 1,190 k-points) to 77 s (40 atoms, 70 k-points, cell with vacuum) on 16 vCPUs (AMD EPYC), summing to 4.8 min.", "Our DFT code, r²SCAN single point, 4 runs: from 35 s (5 atoms, 2,366 k-points) to 57 s (5 atoms, 2,275 k-points) on 4 vCPUs (AMD EPYC), summing to 3.1 min.", "Together these used 3.2 vCPU-hours.", "These runs were for 5 cuts of its faces together."]}}